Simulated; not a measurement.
{"formula": "C26H18I2N2Pd", "space_group": "P-1", "property": "electric field gradients and quadrupole couplings", "method": {"name": "r²SCAN+rVV10", "program": "dft", "known_error": "In our tests on 74 crystals, 83 quadrupole couplings of various elements lay typically 10% from the measured ones, and within 25% four times in five, though small ones can be far off."}, "notes": ["The gradients are for atoms at rest. Vzz is the tensor's principal value of largest size. A coupling is the size of eQVzz/h, for the isotope's tabulated quadrupole moment Q (Stone, IAEA, INDC(NDS)-0833, 2021). A site's number counts its element's sites in the structure's order.", "Spin–orbit coupling is left out, which can move the gradients at and beside I. In our tests it moved some heavy elements' by next to nothing, and Bi's in Bi₂Se₃ by over half.", "Our tests had no ²H, and no ¹⁴N in a molecule. Where water or a CH₃, NH₃ or NH₄ group turns, a measured coupling is an average, and can be far smaller.", "The remaining notes are on the crystal's structure and ground state.", "With spin–orbit coupling a gap in r²SCAN+rVV10 is usually too narrow, so it needn't be nearer the real one than the gap without."], "caution": "Some of these results are doubtful; see the notes after them.", "structure": {"cell": {"a": 8.782, "b": 8.919, "c": 9.134, "alpha": 113.68, "beta": 116.22, "gamma": 95.32}, "sites": [["N", "2i", 0.0233, 0.0887, 0.2567], ["H", "2i", 0.0418, 0.325, 0.73], ["H", "2i", 0.2688, 0.854, 0.4248], ["H", "2i", 0.2903, 0.1408, 0.0292], ["H", "2i", 0.3321, 0.1671, 0.2804], ["H", "2i", 0.3573, 0.4916, 0.8823], ["H", "2i", 0.3684, 0.4506, 0.1341], ["H", "2i", 0.384, 0.615, 0.4339], ["H", "2i", 0.4389, 0.7873, -0.0171], ["H", "2i", 0.4476, 0.9243, 0.2817], ["Pd", "1a", 0, 0, 0], ["C", "2i", 0.0375, 0.2582, 0.5985], ["C", "2i", 0.1205, 0.8683, 0.562], ["C", "2i", 0.1244, 0.9517, 0.7353], ["C", "2i", 0.1797, 0.2054, 0.4152], ["C", "2i", 0.1897, 0.2972, 0.5909], ["C", "2i", 0.2774, 0.9161, 0.5589], ["C", "2i", 0.2872, 0.0772, 0.8985], ["C", "2i", 0.338, 0.2399, 0.4115], ["C", "2i", 0.3546, 0.423, 0.7522], ["C", "2i", 0.4323, 0.0377, 0.7195], ["C", "2i", 0.4365, 0.1178, 0.8904], ["C", "2i", 0.4955, 0.3601, 0.5709], ["C", "2i", 0.4955, 0.5454, 0.257], ["I", "2i", 0.0469, 0.7075, 0.9846]], "relaxed_in": "r²SCAN+rVV10", "starting_structure": "a measured one from the Crystallography Open Database"}, "values": {"sites": {"N": {"Vzz_1e21_V_per_m2": -3.09, "asymmetry": 0.9, "isotope": "14N", "quadrupole_coupling_size_MHz": 1.53, "highest_NQR_line_MHz": 1.49}, "H1": {"Vzz_1e21_V_per_m2": 2.74, "asymmetry": 0.06, "isotope": "2H", "quadrupole_coupling_size_MHz": 0.189, "highest_NQR_line_MHz": 0.145}, "H2": {"Vzz_1e21_V_per_m2": 2.79, "asymmetry": 0.06, "isotope": "2H", "quadrupole_coupling_size_MHz": 0.193, "highest_NQR_line_MHz": 0.148}, "H3": {"Vzz_1e21_V_per_m2": 2.9, "asymmetry": 0.07, "isotope": "2H", "quadrupole_coupling_size_MHz": 0.201, "highest_NQR_line_MHz": 0.154}, "H4": {"Vzz_1e21_V_per_m2": 2.9, "asymmetry": 0.07, "isotope": "2H", "quadrupole_coupling_size_MHz": 0.2, "highest_NQR_line_MHz": 0.154}, "H5": {"Vzz_1e21_V_per_m2": 2.84, "asymmetry": 0.06, "isotope": "2H", "quadrupole_coupling_size_MHz": 0.197, "highest_NQR_line_MHz": 0.15}, "H6": {"Vzz_1e21_V_per_m2": 2.83, "asymmetry": 0.05, "isotope": "2H", "quadrupole_coupling_size_MHz": 0.196, "highest_NQR_line_MHz": 0.149}, "H7": {"Vzz_1e21_V_per_m2": 2.85, "asymmetry": 0.04, "isotope": "2H", "quadrupole_coupling_size_MHz": 0.197, "highest_NQR_line_MHz": 0.15}, "H8": {"Vzz_1e21_V_per_m2": 2.85, "asymmetry": 0.04, "isotope": "2H", "quadrupole_coupling_size_MHz": 0.197, "highest_NQR_line_MHz": 0.149}, "H9": {"Vzz_1e21_V_per_m2": 2.85, "asymmetry": 0.05, "isotope": "2H", "quadrupole_coupling_size_MHz": 0.197, "highest_NQR_line_MHz": 0.15}, "Pd": {"Vzz_1e21_V_per_m2": null}, "C1": {"Vzz_1e21_V_per_m2": 4.12, "asymmetry": 0.04}, "C2": {"Vzz_1e21_V_per_m2": 2.61, "asymmetry": 0.32}, "C3": {"Vzz_1e21_V_per_m2": -2.56, "asymmetry": 0.85}, "C4": {"Vzz_1e21_V_per_m2": -2.56, "asymmetry": 0.87}, "C5": {"Vzz_1e21_V_per_m2": 2.6, "asymmetry": 0.31}, "C6": {"Vzz_1e21_V_per_m2": 3.1, "asymmetry": 0.36}, "C7": {"Vzz_1e21_V_per_m2": 2.39, "asymmetry": 0.45}, "C8": {"Vzz_1e21_V_per_m2": 2.42, "asymmetry": 0.44}, "C9": {"Vzz_1e21_V_per_m2": 2.99, "asymmetry": 0.36}, "C10": {"Vzz_1e21_V_per_m2": 3.08, "asymmetry": 0.19}, "C11": {"Vzz_1e21_V_per_m2": 3.57, "asymmetry": 0.09}, "C12": {"Vzz_1e21_V_per_m2": 3.55, "asymmetry": 0.1}, "C13": {"Vzz_1e21_V_per_m2": 3.03, "asymmetry": 0.19}, "I": {"Vzz_1e21_V_per_m2": 57.5, "asymmetry": 0.14, "Vzz_axis": "towards a neighbouring Pd", "isotope": "127I", "quadrupole_coupling_size_MHz": 956, "highest_NQR_line_MHz": 286}}}, "ground_state": {"method": "r²SCAN+rVV10", "program": "dft", "energy_above_hull_meV_per_atom": 184, "magnetic_order": "none"}, "notes_on_the_results": {"notes": ["In 10²¹ V/m², Vzz comes out as −9.38 (asymmetry 0.25) at Pd. That isn't given as a value, since it's what is left of large parts that cancel, on which our codes have disagreed.", "By Löwdin's projections, I's p orbital along the axis of Vzz holds 1.55 electrons, and the two across it 1.95 each on average. These counts move charge from anions to cations, so they compare only between sites with like neighbours, and to about 0.03 electron. In our tests such counts followed large changes of a gradient, but not always those of about 10%.", "Where the asymmetry is near 1, Vzz's sign and axis say little.", "The remaining notes are on the crystal's structure and ground state.", "In our tests on crystals of molecules, so narrow a gap in r²SCAN+rVV10 was typically 25 to 40% narrower than HSE06's."]}, "run_times": {"this_property": ["r²SCAN+rVV10 single point with electric field gradients (49 atoms, 80 k-points): 26 s on 16 vCPUs (Intel Xeon).", "r²SCAN+rVV10 single point (49 atoms, 80 k-points): 46 s on 16 vCPUs (AMD EPYC).", "Together these used 19 vCPU-minutes."]}}